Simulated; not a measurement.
{"capacitor": "A film of wurtzite ZnO (0001), 8 cation planes thick, at the polar bulk's lattice, between NiAl(110) electrodes", "model": "It's a periodic stack at 0 K, which starts as one domain with abrupt, coherent interfaces, though the search may move their outermost anions. One slab of the electrode joins the film's top to the next image's bottom, which shorts the capacitor. The cell's area is 45.1 Å², each plane has 5 of the film's cations, and the electrodes are strained onto it. Unless a change is named, the film starts stoichiometric, in whole bilayers. Polarisation is counted from the flat, layered form's, so it points to the metal-polar face.", "method": "Plane-wave PAW DFT in VASP 6.6.1 at 520 eV, with 4 irreducible k-points, Gaussian smearing of 0.15 eV and no spin. For each face the learned potential PET-MAD proposed structures, from a basin-hopping search of the registry and the outermost atoms' places, at one orientation of the electrode. Where it found several low ones, they were ranked by three DFT steps each, in a film of 6 cation planes whose middle was held as in the bulk. The whole stack's atoms and its third cell vector were then relaxed in r²SCAN+rVV10, with PET-MAD proposing the steps. Every other method is a single point on that structure. A barrier is the distance from the Fermi level to the film's band edge, extrapolated to its outermost cations along the straight line of the electrostatic potential at its middle's atoms, whose slope is the field. In a polar (001) fluorite that line is fitted with a tail from each face, which falls to 31% a plane, so its field is the one that the middle would have without the faces' distortions. r²SCAN+rVV10's edges are those of a crystal that repeats the film's middle, on a Γ-centred mesh and without spin–orbit coupling. Each other method's edges are those, moved by its difference from r²SCAN+rVV10 in the bulk. r²SCAN+rVV10, PBEsol, LDA and RPBE, whose gaps are too small, are each self-consistent in the whole stack. The values with HSE06's edges keep r²SCAN+rVV10's potential and Fermi level in the stack. The polarisation is the Berry phase of the crystal that repeats the middle, and the displacement field adds the electrons' response to the film's field, by PBEsol's optical permittivity. A layer's offset is null where it lacks a fifth or more of the bulk's anions. A contact is a pair within 1.2 times the sum of its covalent radii, and isn't a bond where anions lie between two metals.", "known_errors": "These ideal interfaces miss our marks against measured ones, which are rough, oxidised and full of defects. Our 52 barriers with HSE06's edges are a mean of 0.6 eV (28%) off, counting three that we couldn't calculate as wholly wrong, and their changes between electrodes 0.47 eV (94%), with 71% of signs right. In GaN the Fermi level always came out too near the valence band, by up to 1.2 eV. In our own tests, HSE06 in the whole stack differed from its edges alone by a mean of 0.15 eV, and by up to 0.7 (25%). An electrode twice as thick moved two stacks' barriers by up to 0.07 eV (3%), and Quantum ESPRESSO matched VASP's PBEsol barriers to a mean of 0.01 eV (under 1%). The barriers' changes on switching also miss our mark. Eight are a mean of 0.7 eV (130%) from measured ones, which is worse than guessing no change. SrRuO₃'s screening length on BaTiO₃ is 2.1 and 3.4 times two measured ones. An electrode twice as thick moved two stacks' changes by 0.05 eV (14 and 10%). Faces of nearly the same energy can have very different barriers, and the search can miss a lower one. Between HfO₂, Hf₀.₅Zr₀.₅O₂ and ZrO₂ on one electrode, beyond the usual shift between those films, 30% of the barriers differed by over 0.25 eV (14% of their mean), and the worst by 2.5 eV, which can reverse the change on switching. So such a difference may come from the face that was found, and not from the film or electrode.", "numerical_checks": "The relaxation took 8 DFT points, and left a largest force of 0.022 eV/Å. A single point with spin ended with no moment over 0.05 µB. A finer k-mesh moves PBEsol's barriers by up to 0.090 eV (12.7% of its gap), and the voltage across the film from 0.891 to 0.879 V (by 1%).", "doubts": ["Some of these results are doubtful; see the notes after them."], "the_film's_bulk": {"lattice": "stress-free", "atoms_in_its_cell": 4, "that_cell's_r²SCAN+rVV10_edges_A": [3.227, 3.227, 5.199], "angles_deg": [90.0, 90.0, 120.0], "gaps_eV": {"r²SCAN+rVV10": 1.19, "PBEsol": 0.71, "LDA": 0.76, "RPBE": 0.91, "HSE06": 2.55}, "the_polar_phase's_r²SCAN+rVV10_polarisation_across_the_film_uC_per_cm2": 85.2, "its_PBEsol_optical_permittivity": 4.97}, "the_electrodes": {"crystal": "CsCl-type NiAl", "face": "NiAl(110)", "r²SCAN+rVV10_bulk_a_b_c_A": [2.857, 2.857, 2.857], "principal_strains_to_fit_the_film_percent": [-0.1, -2.2], "atomic_planes": 5, "atoms_in_its_first_plane": {"Al": 4, "Ni": 4}}, "on_switching": {"about": "The downward state is the upward one inverted. Each polarity has its own lowest interfaces, so these include any change in their bonding or registry, which a real electrode may not follow. The effective screening length is ε₀ times the barrier's change over the displacement field's, and is negative where that bonding outweighs the imperfect screening.", "either_electrode": {"electron_barrier_with_the_polarisation_pointing_away_less_towards_it_eV": {"r²SCAN+rVV10": -1.11, "PBEsol": -0.89, "LDA": -0.89, "RPBE": -0.98, "the_methods_agree_in_sign": "yes", "PBEsol_on_a_finer_k-mesh": -0.88}, "r²SCAN+rVV10_effective_screening_length_A": -0.054}}, "polarised_upwards": {"outcome": "It stays polar, with 103% of the bulk's polarisation across its middle.", "between_the_outermost_cation_planes_A": 18.32, "upward_field_in_the_film_MV_per_cm": {"r²SCAN+rVV10": 6.0, "PBEsol": 4.9, "LDA": 4.8, "RPBE": 5.4}, "r²SCAN+rVV10_in_the_middle": {"upward_polarisation_of_its_structure_at_no_field_uC_per_cm2": 88.1, "upward_displacement_field_uC_per_cm2": 90.8, "strain_across_the_film_percent": 0.3}, "r²SCAN+rVV10_cation_planes_from_the_bottom": {"height_A": [0.0, 2.61, 5.22, 7.82, 10.43, 13.03, 15.64, 18.32], "cations'_offset_above_their_layer's_anions_A": [0.67, 0.66, 0.65, 0.65, 0.65, 0.65, 0.65, 0.72], "that_offset_in_the_bulk_A": [0.63, 0.63, 0.63, 0.63, 0.63, 0.63, 0.63, 0.63], "states_at_the_Fermi_level_per_eV_and_cation": [0.027, 0.0059, 0.0057, 0.005, 0.0033, 0.0021, 0.0064, 0.037], "cations'_mean_Bader_charge_e": [1.21, 1.26, 1.26, 1.26, 1.27, 1.27, 1.27, 0.97]}, "r²SCAN+rVV10_interfaces": {"bottom": {"outermost_cations_to_the_electrode's_first_plane_A": 2.61, "that_plane's_buckling_A": 0.69, "outermost_non-metals'_heights_beyond_those_cations_A": {"O": [0.61, 0.64, 0.64, 0.73, 0.73]}, "contacts_from_the_film_to_the_electrode": [{"pair": "O–Al", "per_nm2": 11.1, "shortest_and_mean_A": [1.86, 1.92]}, {"pair": "Zn–Ni", "per_nm2": 4.4, "shortest_and_mean_A": [2.74, 2.74]}, {"pair": "Zn–Al", "per_nm2": 2.2, "shortest_and_mean_A": [2.79, 2.79]}], "Bader_charge_of_the_electrode's_nearer_half_e_per_nm2": 5.98, "outermost_non-metals'_mean_Bader_charges_e": {"O": -1.39}, "search": "PET-MAD relaxed 192 structures, and DFT tried 4. In J/m² over the chosen one they had 0.00, 0.01, 0.00, 0.21 in r²SCAN+rVV10, roughly, and -0.05, -0.02, 0.00, 0.08 on PET-MAD."}, "top": {"outermost_cations_to_the_electrode's_first_plane_A": 2.34, "that_plane's_buckling_A": 0.23, "outermost_non-metals'_heights_beyond_those_cations_A": {"O": [-0.78, -0.72, -0.7, -0.7, -0.69]}, "contacts_from_the_film_to_the_electrode": [{"pair": "Zn–Ni", "per_nm2": 11.1, "shortest_and_mean_A": [2.46, 2.59]}, {"pair": "Zn–Al", "per_nm2": 11.1, "shortest_and_mean_A": [2.73, 2.79]}], "Bader_charge_of_the_electrode's_nearer_half_e_per_nm2": -0.66, "outermost_non-metals'_mean_Bader_charges_e": {"O": -1.25}, "search": "PET-MAD relaxed 192 structures, and DFT tried 4. In J/m² over the chosen one they had 0.00, 0.00, 0.04, 0.39 in r²SCAN+rVV10, roughly, and -0.04, 0.00, 0.04, 0.18 on PET-MAD."}}, "r²SCAN+rVV10_structure": {"formula": "O40Zn40Al20Ni20", "cell_A": [[0.0, 5.59, 0.0], [-8.068, 2.795, 0.0], [0.531, -1.547, 31.416]], "only_these_atoms_are_printed": "those from 0.7 Å inside the outermost cations' planes to 3.7 Å outside", "atoms_x_y_z_A": "Ni -5.27 2.47 -2.87; Ni -1.26 2.46 -2.86; Ni -1.25 5.44 -2.79; Ni -5.29 5.43 -2.79; Al -3.27 3.88 -2.46; Al -7.17 3.92 -2.46; Al -7.44 6.72 -2.46; Al -3.27 6.72 -2.18; O -1.92 0.90 -0.73; O -4.63 6.48 -0.73; O -6.71 3.79 -0.64; O -7.91 6.58 -0.64; O -3.27 3.76 -0.61; Zn -4.99 2.80 -0.17; Zn -1.55 2.81 -0.16; Zn -0.23 5.62 0.00; Zn -6.32 5.62 0.01; Zn -3.27 5.48 0.32; O -3.22 5.58 17.62; O -6.50 5.58 17.63; Zn -6.42 3.71 18.29; Zn -3.32 3.71 18.31; Zn -4.85 6.50 18.32; Zn -1.58 0.92 18.34; Zn -0.07 3.72 18.34; Ni -4.75 3.79 20.55; Al -6.76 5.21 20.61; Al -2.73 5.19 20.63; Al -2.73 2.37 20.64; Al -6.76 2.36 20.65; Ni -0.71 0.99 20.70; Ni -0.72 3.79 20.75; Ni -4.74 6.58 20.78"}}, "notes_on_the_results": {"doubts": ["In this stack, in r²SCAN+rVV10 a band edge at a face is past the Fermi level, so carriers have spilled into the film. "]}, "run_times": ["r²SCAN+rVV10 relaxation of the film's bulk crystal in VASP (4 atoms): 208 s on 32 vCPUs (AMD EPYC).", "r²SCAN+rVV10, PBEsol, LDA, RPBE, TASK band edges of the film's bulk crystal in VASP (4 atoms): 60 s on 32 vCPUs (AMD EPYC).", "HSE06 band edges of the film's bulk crystal in VASP (4 atoms): 144 s on 32 vCPUs (AMD EPYC).", "r²SCAN+rVV10 Berry phases and PBEsol optical permittivity of the film's bulk crystal in VASP (4 atoms): 251 s on 32 vCPUs (AMD EPYC).", "r²SCAN+rVV10 relaxation of an electrode's bulk crystal in VASP (2 atoms): 205 s on 16 vCPUs (AMD EPYC).", "search for an interface's structure with the learned potential PET-MAD, 2 runs (80 atoms): 286 to 321 s each on 32 vCPUs (AMD EPYC).", "first relaxation of a capacitor with the learned potential PET-MAD, 8 runs (100 to 120 atoms): 10 to 17 s each on 8 vCPUs (AMD EPYC, Intel Xeon).", "r²SCAN+rVV10 relaxation of a capacitor in VASP, with steps from PET-MAD, 9 runs (100 to 120 atoms): 1,973 to 5,383 s each on 32 vCPUs (AMD EPYC, Intel Xeon).", "r²SCAN+rVV10 single point of a capacitor in VASP, with Bader charges by critic2 (120 atoms): 1,544 s on 32 vCPUs (Intel Xeon).", "PBEsol, LDA, RPBE single points of a capacitor in VASP (120 atoms): 1,719 s on 32 vCPUs (AMD EPYC).", "PBEsol single point of a capacitor in VASP (120 atoms): 1,692 s on 32 vCPUs (AMD EPYC).", "r²SCAN+rVV10 single point of a capacitor with spin in VASP (120 atoms): 2,958 s on 32 vCPUs (Intel Xeon).", "r²SCAN+rVV10 band edges and Berry phase of a crystal that repeats the film's middle in VASP (4 atoms): 82 s on 32 vCPUs (AMD EPYC)."]}